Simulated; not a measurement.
{"property": "core-level binding energies and their shifts (XPS)", "surface": "bare Ti(0001)", "species": "SiMe3Cl (chlorotrimethylsilane), after a reaction on the surface. It is split into C3H7Si (bonded to the surface's Ti), 2 × H (bonded to the surface's Ti) and Cl (bonded to the surface's Ti). Within the adsorbate 1 Si–Cl and 2 C–H bonds opened.", "structure_from": "r²SCAN+rVV10 in our DFT code relaxed it, after a search with a learned potential. That search was for the whole adsorbate and met this product on the way, so other products may lie lower, and the barrier to it wasn't calculated. In that functional it lies at -5.31 eV from the clean slab and the free adsorbate.", "series": ["Core levels of the products of the adsorption of trimethylsilyl compounds, Me3SiX, on bare Ti(0001), changing the group X", "Core levels of the products of the adsorption of the methylchlorosilanes on bare Ti(0001), changing the number of Cl", "Core levels of the products of the adsorption of SiMe3Cl on the close-packed faces of bare metals, changing the metal"], "slab": "The slab was cut from the bulk crystal, with 4 atomic layers. The lowest 2 are held at the bulk's places. Here its cell has 64 Ti, Si, 3 C, 9 H and Cl in all, on 1.19 nm², which makes 0.84 of the added species per nm². This slab's lowest state is magnetic in r²SCAN+rVV10, and more weakly so in RPBE, which wasn't checked against a measurement.", "definition": "A binding energy is the energy that takes one electron out of that atom's core shell, with the other electrons relaxed and the nuclei held, as in the main line of an X-ray photoelectron spectrum (XPS). It counts from the Fermi level. For a shift from a gas, the clean face's work function is added. A shift is this line less the other, so that a positive one is a higher binding energy. Its initial-state part is the change in the depth of the shell's Kohn–Sham level without a hole, and its final-state part is the rest, which is negative where the hole is better screened. Satellites, multiplets and vibrations are left out.", "method": "Plane-wave PAW DFT in VASP 6.6.1, in r²SCAN, RPBE and PBEsol, all on that one structure, with a cutoff of 450 eV, real-space projectors, Gaussian smearing of 0.15 eV, a Γ-centred 3×3 mesh, and the Coulomb kernel cut off across the vacuum. The PAW files are Ti_sv, Si_GW, C, H and Cl_GW. Each energy is the difference of two self-consistent total energies, with and without the hole (ΔSCF). The hole is spherical and has no spin, and the rest of the core is frozen. The runs have no spin. The electron goes to the Fermi level. Our own classical correction, for a charge and its mirror image with the calculated dipole, takes out the repulsion of the hole's periodic images. Charges are Bader's, from critic2, and count the hole's own. They're only a rough guide to a shift, since a hole makes its atom's basin swell, and the border between two atoms of one element moves easily. So a species' gain of Bader electrons overstates what the hole draws from the slab, most of all where its atom is bonded to the surface. A bond here is a distance within about 0.4 Å of the sum of two covalent radii. For H that is 0.3 Å, so a line's fragment may be named without an H that bridges to the surface.", "scale": "The calculation gives only differences, so each functional is made to match one measured line of each element, which no shift depends on: Si 2p3/2 at 107.1 eV in SiH4 gas (our estimate from the 107.3 eV that Ozaki et al., 2016 give for Si 2p, which we take for the doublet's centre); Cl 2p3/2 at 207.39 eV in HCl gas (as given by Beach, 1985); C 1s at 290.84 eV in CH4 gas (as given by Wang and Chong, 2025); Ti 2p3/2 at 453.8 eV from the Fermi level in titanium (as given by the X-Ray Data Booklet).", "known_errors": "Our lab check was on faces of metals, clean and with atoms or small molecules. r²SCAN missed 19 measured shifts of the substrate's own top atoms by 0.07 eV on average, or 20% of their mean size (RPBE by 0.06 eV and PBEsol by 0.06 eV), and by 0.1 at most, and had the right sign in 15 of the 15 of 0.2 eV or more. It missed 34 binding energies by 0.20 eV on average, or 0.05% (RPBE by 0.26 eV and PBEsol by 0.27 eV), and by 0.7 at most. In a change of those from one species or surface to another it missed by 0.29 eV, or 23% of the changes' mean size. That met our own marks. It had no case like this one, with such a species on this sort of substrate, so these values' errors may be larger. On the molecules by which we chose the PAW files, r²SCAN's shifts differed on average from those of all-electron PySCF, whose whole core relaxes, by 0.18 eV for Si (7%; 6 molecules; 0.11 eV in the final-state part alone), 0.09 eV for Cl (3%; 7 molecules; 0.03 eV in the final-state part alone), 0.05 eV for C (1%; 10 molecules; 0.03 eV in the final-state part alone) and 0.09 eV for Ti (3%; 3 molecules; 0.10 eV in the final-state part alone). In tests on Al, Cu or Ru, a line moved by 0.02 eV on average and 0.07 at most with the holes twice as far apart, at the same coverage (6 holes, in PBEsol); by 0.01 eV on average and 0.02 at most with a finer k-mesh (6 holes, in PBEsol); by 0.04 eV on average and 0.14 at most with a cutoff of 600 eV and exact projectors (6 holes, in r²SCAN). At the top of a tall species the holes' distance moved one by 0.11 eV. No thicker slab of a metal was tested. No shift of a surface species from a free molecule was checked against measurements, and such a one also has the error of the face's vacuum level. The lines are for this coverage, and include the field of the species in the other cells. In three PBEsol tests outside metals, a quarter of the coverage moved a line by 0.14 to 0.37 eV, or 14 to 27% of the species' change to the vacuum level. A line also depends on its structure: bonds 0.02 Å shorter moved one molecule's Hf 4f by 0.22 eV.", "not_calculated": "The lines of 2 further sorts of atom in or beside the species.", "substrate": {"about": "Its own lines are of a hole in a supercell of 96 atoms of the bulk crystal, at the slab's calculated lattice. The scales' crystals have lattices of their own, so even a pure metal's line can differ a little from the one that sets its scale.", "binding_energy_eV": {"Ti 2p3/2": {"r²SCAN": 453.73, "RPBE": 453.73, "PBEsol": 453.73}}, "clean_face's_work_function_eV": {"r²SCAN": 4.56, "RPBE": 4.31, "PBEsol": 4.49}, "work_function_with_the_species_in_r²SCAN_eV": 3.81}, "lines": [{"line": "Si 2p3/2", "atom": "Si1", "which_is": "Si in C3H7Si, bonded to 3 C, and to 4 Ti of the surface", "atoms_like_it_with_itself": 1, "bond_lengths_ang": {"C": [1.88, 1.94, 1.94], "surface Ti": [2.6, 2.62, 2.76, 3.06]}, "height_over_the_clean_face's_outermost_heavy_atom_ang": 1.9, "binding_energy_eV": {"r²SCAN": 99.98, "RPBE": 100.01, "PBEsol": 100.09}, "shifts": [{"from": "free SiMe3Cl's Si bonded to 3 C and Cl", "eV": {"r²SCAN": -2.37, "RPBE": -2.49, "PBEsol": -2.32}, "initial-state_part_in_r²SCAN_eV": 0.61, "final-state_part_in_r²SCAN_eV": -2.98}], "in_r²SCAN": {"bader_charge_without_and_with_the_hole_e": [1.49, 0.66], "species'_gain_of_bader_electrons_with_the_hole": 0.8, "correction_for_the_hole's_images_already_included_eV": -0.01}}, {"line": "Cl 2p3/2", "atom": "Cl2", "which_is": "Cl, bonded to 3 Ti of the surface", "atoms_like_it_with_itself": 1, "bond_lengths_ang": {"surface Ti": [2.49, 2.51, 2.54]}, "height_over_the_clean_face's_outermost_heavy_atom_ang": 1.9, "binding_energy_eV": {"r²SCAN": 199.6, "RPBE": 199.57, "PBEsol": 199.59}, "shifts": [{"from": "free SiMe3Cl's Cl bonded to Si", "eV": {"r²SCAN": -1.16, "RPBE": -1.38, "PBEsol": -1.23}, "initial-state_part_in_r²SCAN_eV": 1.94, "final-state_part_in_r²SCAN_eV": -3.1}], "in_r²SCAN": {"bader_charge_without_and_with_the_hole_e": [-0.8, -0.19], "species'_gain_of_bader_electrons_with_the_hole": 0.45, "correction_for_the_hole's_images_already_included_eV": 0.0}}, {"line": "C 1s", "atom": "C3", "which_is": "C in C3H7Si, bonded to 2 H and Si, and to 3 Ti of the surface", "atoms_like_it_with_itself": 2, "bond_lengths_ang": {"H": [1.1, 1.15], "Si": [1.94], "surface Ti": [2.24, 2.29, 2.41]}, "height_over_the_clean_face's_outermost_heavy_atom_ang": 1.7, "binding_energy_eV": {"r²SCAN": 283.54, "RPBE": 283.61, "PBEsol": 283.72}, "shifts": [{"from": "free SiMe3Cl's C bonded to 3 H and Si", "eV": {"r²SCAN": -2.05, "RPBE": -2.19, "PBEsol": -1.98}, "initial-state_part_in_r²SCAN_eV": 1.6, "final-state_part_in_r²SCAN_eV": -3.65}], "in_r²SCAN": {"bader_charge_without_and_with_the_hole_e": [-1.37, -1.68], "species'_gain_of_bader_electrons_with_the_hole": 0.73, "range_of_the_like_atoms'_initial-state_shifts_from_this_one_eV": [0.0, 0.06], "correction_for_the_hole's_images_already_included_eV": 0.0}}, {"line": "C 1s", "atom": "C4", "which_is": "C in C3H7Si, bonded to 3 H and Si", "atoms_like_it_with_itself": 1, "bond_lengths_ang": {"H": [1.09, 1.09, 1.09], "Si": [1.88]}, "height_over_the_clean_face's_outermost_heavy_atom_ang": 3.7, "binding_energy_eV": {"r²SCAN": 284.42, "RPBE": 284.46, "PBEsol": 284.45}, "shifts": [{"from": "free SiMe3Cl's C bonded to 3 H and Si", "eV": {"r²SCAN": -1.16, "RPBE": -1.35, "PBEsol": -1.26}, "initial-state_part_in_r²SCAN_eV": 0.96, "final-state_part_in_r²SCAN_eV": -2.12}], "in_r²SCAN": {"bader_charge_without_and_with_the_hole_e": [-0.73, -1.38], "species'_gain_of_bader_electrons_with_the_hole": 0.65, "correction_for_the_hole's_images_already_included_eV": -0.09}}, {"line": "Ti 2p3/2", "atom": "Ti5", "which_is": "surface Ti bonded to 2 H and 9 Ti, and to 2 C and Si of the species", "atoms_like_it_with_itself": 1, "bond_lengths_ang": {"H": [1.96, 1.97], "Ti": "2.78 to 3.15", "species C": [2.29, 2.31], "species Si": [2.76]}, "height_over_the_clean_face's_outermost_heavy_atom_ang": 0.5, "binding_energy_eV": {"r²SCAN": 454.01, "RPBE": 454.03, "PBEsol": 454.01}, "shifts": [{"from": "the substrate's own line", "eV": {"r²SCAN": 0.29, "RPBE": 0.3, "PBEsol": 0.28}, "initial-state_part_in_r²SCAN_eV": 0.45, "final-state_part_in_r²SCAN_eV": -0.16}], "in_r²SCAN": {"bader_charge_without_and_with_the_hole_e": [1.11, 0.64], "correction_for_the_hole's_images_already_included_eV": 0.0}}, {"line": "Ti 2p3/2", "atom": "Ti6", "which_is": "surface Ti bonded to H and 9 Ti", "atoms_like_it_with_itself": 2, "bond_lengths_ang": {"H": [1.87], "Ti": "2.68 to 3.06"}, "height_over_the_clean_face's_outermost_heavy_atom_ang": -0.1, "binding_energy_eV": {"r²SCAN": 453.59, "RPBE": 453.61, "PBEsol": 453.6}, "shifts": [{"from": "the substrate's own line", "eV": {"r²SCAN": -0.14, "RPBE": -0.13, "PBEsol": -0.13}, "initial-state_part_in_r²SCAN_eV": -0.01, "final-state_part_in_r²SCAN_eV": -0.13}], "in_r²SCAN": {"bader_charge_without_and_with_the_hole_e": [-0.06, -0.56], "correction_for_the_hole's_images_already_included_eV": 0.0}}, {"line": "Ti 2p3/2", "atom": "Ti7", "which_is": "surface Ti bonded to H and 9 Ti, and to C and Si of the species", "atoms_like_it_with_itself": 2, "bond_lengths_ang": {"H": [1.99], "Ti": "2.67 to 2.99", "species C": [2.24], "species Si": [2.62]}, "height_over_the_clean_face's_outermost_heavy_atom_ang": -0.3, "binding_energy_eV": {"r²SCAN": 453.52, "RPBE": 453.58, "PBEsol": 453.58}, "shifts": [{"from": "the substrate's own line", "eV": {"r²SCAN": -0.21, "RPBE": -0.15, "PBEsol": -0.15}, "initial-state_part_in_r²SCAN_eV": -0.22, "final-state_part_in_r²SCAN_eV": 0.01}], "in_r²SCAN": {"bader_charge_without_and_with_the_hole_e": [0.11, -0.49], "correction_for_the_hole's_images_already_included_eV": 0.0}}, {"line": "Ti 2p3/2", "atom": "Ti8", "which_is": "surface Ti bonded to 9 Ti, and to Cl and Si of the species", "atoms_like_it_with_itself": 1, "bond_lengths_ang": {"Ti": "2.77 to 3.06", "species Cl": [2.54], "species Si": [3.06]}, "height_over_the_clean_face's_outermost_heavy_atom_ang": 0.1, "binding_energy_eV": {"r²SCAN": 453.79, "RPBE": 453.83, "PBEsol": 453.83}, "shifts": [{"from": "the substrate's own line", "eV": {"r²SCAN": 0.07, "RPBE": 0.09, "PBEsol": 0.1}, "initial-state_part_in_r²SCAN_eV": 0.25, "final-state_part_in_r²SCAN_eV": -0.18}], "in_r²SCAN": {"bader_charge_without_and_with_the_hole_e": [0.51, -0.17], "correction_for_the_hole's_images_already_included_eV": 0.0}}], "agreement_of_the_functionals": {"shifts_whose_sign_they_agree_on": 7, "shifts_whose_sign_they_disagree_on": 0, "other_shifts_within_0.1_eV_of_zero_in_one_or_more": 1, "their_mean_span": "0.11 eV, or 12% of the shifts' mean size"}, "clean_face's_top_atoms'_binding_energies_in_r²SCAN_eV": ["Ti bonded to 9 Ti, 0.0 Å deep: 453.67", "Ti bonded to 12 Ti, 2.2 Å deep: 453.67"], "structure": {"about": "In Å, with z along the outward normal. The atoms with lines are numbered, and the rest of the species and the slab's nearest atoms follow.", "cell_ang": [[11.71, 0.0, 0.0], [-5.855, 10.141, 0.0], [0.0, 0.0, 22.0]], "atoms": ["Si1 0.00 0.00 0.00", "Cl2 -2.35 -3.03 -0.02", "C3 0.20 1.90 -0.28", "C4 -0.52 -0.36 1.76", "Ti5 2.02 1.19 -1.47", "Ti6 3.57 3.77 -2.06", "Ti7 0.59 -1.26 -2.22", "Ti8 -2.15 -1.23 -1.80", "H 0.46 2.47 0.62", "H -0.92 2.17 -0.37", "C 1.73 -0.81 -0.35", "H 2.35 -0.95 0.55", "H 1.31 -1.89 -0.48", "H -0.58 -1.43 1.94", "H 0.19 0.07 2.47", "H -1.51 0.08 1.96", "H 2.31 3.04 -0.87", "H 3.76 0.52 -0.84", "Ti -0.85 1.21 -2.14", "Ti 3.52 -1.12 -1.87", "Ti 0.75 3.64 -1.86", "Ti -3.80 -3.81 -1.89", "Ti -0.83 -3.81 -1.86", "Ti 2.07 -3.84 -1.95", "Ti 2.15 -0.36 -4.18", "Ti 9.37 3.79 -1.94", "Ti 3.50 2.04 -4.11", "Ti 0.63 -3.08 -4.22", "Ti -0.93 -0.46 -4.32", "Ti 5.03 4.65 -4.20", "Ti 2.07 4.69 -4.17", "Ti -2.28 -2.95 -4.08", "Ti -3.72 -0.46 -4.13", "Ti 5.04 1.26 -1.99", "Ti -3.73 1.24 -1.98", "Ti 6.51 3.82 -2.03", "Ti -5.21 -1.30 -1.98", "Ti 0.73 2.06 -4.14"]}, "run_times": ["the ground state of a slab in VASP, in PBEsol and then RPBE and then r²SCAN (78 atoms): 3,304 s on 16 vCPUs (AMD EPYC).", "a core hole of a slab in VASP, in PBEsol and then RPBE and then r²SCAN, 8 runs (78 atoms): 3,146 to 4,614 s each on 16 vCPUs (AMD EPYC, Intel Xeon)."]}